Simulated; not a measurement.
{"formula": "YGaI4", "space_group": "C2/m", "property": "band gap", "method": {"name": "HSE06, without phonons or spin–orbit coupling, but for the values that name the coupling", "program": "dft", "known_error": "In our tests on 31 oxides and halides of Zn, Cd, Ga, In, Ge, Sn or Sb, HSE06's gap was nearly always narrower than the measured one, by 0.55 eV on average."}, "notes": ["The change that spin–orbit coupling makes to the gap is from HSE06 made self-consistent with it.", "Coordinates of k are in the reciprocal axes of the conventional cell."], "values": {"band_gap_eV": 1.82, "gap_type": "indirect, but nearly direct", "valence_top_at": "zone-boundary point k = (0, 0, 0.5)", "conduction_bottom_at": "zone-boundary point k = (1, 0, 0)", "least_direct_gap_eV": 1.84, "least_direct_gap_at": "zone-boundary point k = (0, 0, 0.5)", "band_gap_with_spin_orbit_eV": 1.75, "least_direct_gap_with_spin_orbit_eV": 1.77}, "structure": {"cell": {"a": 15.622, "b": 4.401, "c": 7.963, "beta": 119.02}, "sites": [["Y", "2a", 0, 0, 0], ["Ga", "2d", 0, 0.5, 0.5], ["I", "4i", 0.1258, 0, 0.8157], ["I", "4i", 0.3712, 0, 0.7226]], "relaxed_in": "r²SCAN+rVV10", "starting_structure": "a calculated one from the Alexandria database"}, "ground_state": {"method": "r²SCAN+rVV10", "program": "dft", "energy_above_hull_meV_per_atom": 54, "band_gap_eV": 1.37, "band_gap_with_spin_orbit_eV": 1.3, "magnetic_order": "none"}, "run_times": {"this_property": ["HSE06 single point with band energies, 2 runs (6 atoms): 5 s (16 k-points, bands at 1 k-point) and 11 s (72 k-points, bands at 4 k-points) on 16 vCPUs (AMD EPYC).", "HSE06+SOC single point with band energies (6 atoms, 16 k-points, bands at 1 k-point): 51 s on 16 vCPUs (Intel Xeon).", "Together these used 18 vCPU-minutes."]}}